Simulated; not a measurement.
{"formula": "SnF4", "space_group": "I4/mmm", "property": "point defect", "of": {"defect": "Sn vacancy"}, "method": {"name": "r²SCAN+rVV10 supercell at one k-point, searched from several starting structures in PBEsol, corrected for its size, and set against HSE06's band edges", "program": "VASP 6.6.1, with our DFT code for the band edges and the permittivity, and pydefect 0.10.1 for the correction", "known_error": "This sort of defect wasn't checked systematically, but donors' levels deeper than 0.1 eV were 0.4 eV from measured ones on average, and anion vacancies' 0.6 eV; formation energies were 0.5 eV off for Schottky and Frenkel pairs, nearly all in halides, and a like calculation of neutral oxygen vacancies was 0.8 eV off."}, "notes": ["Charges from +2 to −4 were calculated, in a supercell of 80 atoms whose images lie 11.2 Å apart. There, at one mean-value k-point, away from Γ, VASP relaxed 42 defect structures with PBEsol, and then, with r²SCAN+rVV10, the best at each charge that the defect held. A relaxation stops, often at its first step in the second functional, once it is predicted to gain under 4 meV more in the first or 8 meV in the second, and that gain is counted. One that runs out of steps may have up to 50 meV left. The size correction (after Kumagai and Oba) uses a static permittivity of 4.0 to 10.5 by axis.", "Only the nearest neighbours are listed, so longer bonds may be left out.", "The remaining notes are on the crystal's structure and ground state.", "The gap of a halide in r²SCAN+rVV10 is typically 25 to 35% too narrow, by our tests."], "caution": "Some of these results are doubtful; see the notes after them.", "structure": {"cell": {"a": 4.062, "c": 7.67}, "sites": [["Sn", "2a", 0, 0, 0], ["F", "4c", 0, 0.5, 0], ["F", "4e", 0, 0, 0.2462]], "relaxed_in": "r²SCAN+rVV10", "starting_structure": "a measured one from the Crystallography Open Database"}, "values": {"stable_charges": null, "transition_levels": null, "formation_energy_with_fermi_level_at_valence_band_top_eV": null, "formation_energy_with_fermi_level_in_mid_gap_eV": null}, "ground_state": {"method": "r²SCAN+rVV10", "program": "our DFT code", "energy_above_hull_meV_per_atom": 0, "magnetic_order": "none"}, "notes_on_the_results": {"notes": ["The band edges are HSE06's, by our DFT code, 5.7 eV apart. Aligned by the mean electrostatic potential, HSE06's valence-band top lies 1.13 eV below r²SCAN+rVV10's, and its conduction-band bottom 0.36 eV above r²SCAN+rVV10's, whose gap is 4.18 eV with the supercell's settings. These values leave out spin–orbit coupling, which hardly changes the ground state's gap. Unless it is said below, a deep level stays put while those edges move, so its depth changes by that edge's shift.", "The defect's levels aren't settled, since at a charge of +2, 0 and −1 a run didn't finish or didn't settle.", "The study goes on without counting those runs of the defect, so none of the numbers below is settled. That leaves no calculated state at a charge of −1, though one there may be stable. It may lie far lower, so any formation energy below may be far too high, and any charge beyond those that were calculated is a guess. As the Fermi level rises through the gap, the defect's charge goes from +1 to 0, then −2, then −3, then −4. (+1/0) lies 0.38 eV above the valence-band top and 5.29 eV below the conduction-band bottom. (0/−2) isn't settled: at a charge of −1, a state that holds its hole may be missing. Whatever that state's energy, the charges 0 and −2 cross 2.07 eV above the valence-band top and 3.60 eV below the conduction-band bottom. The charge of 0 may not be stable at all, since the state at a charge of −1 may lie lower. (−2/−3) isn't settled: it comes out 2.89 eV above the valence-band top and 2.79 eV below the conduction-band bottom, but would move towards the trapped hole's level by as much as that one is too deep. The crossing (−2/−4) doesn't depend on that, and lies 3.33 eV above the valence-band top. (−3/−4) lies 3.77 eV above the valence-band top and 1.90 eV below the conduction-band bottom: its hole traps itself on a single F (one with 2 Sn neighbours). That comes from the closed shell's own orbital, counted from the band edge, which avoids the self-interaction that spreads such a carrier. This level moves with that edge, so HSE06's shift is no part of its depth.", "At a charge of −4, one F atom nearby moves 1.5 Å away from the site, and then has 2 Sn at 2.18 Å and 3 F at 2.25 to 2.49 Å, while 3 other F atoms move 0.9 to 1.5 Å away from the site. At a charge of −2, one F atom nearby moves 2.7 Å, into the empty site, and then has 1 Sn at 1.91 Å and 1 F at 2.04 Å, while one other F atom moves 1.8 Å, and two F have formed a bond of 1.46 Å. At a charge of 0, one F atom nearby moves 1.4 Å, and then has 1 F at 1.42 Å, while one other F atom moves 1.4 Å, and 4 atoms have between them formed 2 F–F bonds of 1.42 Å. At a charge of +1, with one unpaired electron and 79% of the atoms' spin on three F, one F atom nearby moves 1.7 Å, and then has 2 F at 1.71 Å, while one other F atom moves 0.9 Å towards the site, and two F have formed a bond of 1.41 Å. At a charge of −3 the defect has the trapped hole. 93% of its orbital is on one F. The F's 2 bonds to Sn, of 2.18 Å, lengthen by between 0.36 and 1.07 Å. The angle between those two bonds closes from 110° to 88°.", "Formation energy, not settled: 5.39 eV with the Fermi level in mid-gap (6.54 eV at the valence-band top and −4.97 eV at the conduction-band bottom), under the conditions of growth that favour the defect most, with a chemical potential, counted from the element at 0 K, of −9.01 eV for Sn, in equilibrium with F₂ gas at 1000 K and 1 bar. Under the conditions that favour it least, it costs 6.80 eV more. Where the energy is below zero, the defect would form until it had moved the Fermi level.", "At a charge of −3 the defect can capture an electron from the conduction-band bottom, which frees 1.90 eV. Its luminescence isn't settled, since its levels aren't, so these numbers are only for information. The atoms then move, by 8.1 amu^½ Å in mass-weighted distance, and give 2.86 eV to phonons, which is more than that, so it gives off no light. Of that relaxation, 1.00 eV is the correction for the cell's size, mostly for the ions' polarisation beyond it. The motion and its forces are only those within the cell. By the forces that set off that motion, the phonons' mean energy is 27 meV, and so the Huang–Rhys factor is 106. The two states' parabolas cross 0.08 eV up, which is the classical barrier to capture without light. Any error in HSE06's gap passes into these energies.", "At a charge of +2, 0, −1 and −2 at least one starting structure didn't settle, or rearranged the whole cell, and is left out. At a charge of −2 or above, the vacancy's holes can bond the anions around it in many ways. So further starting structures brought those anions together, or moved one towards the empty site. The most promising new structures, if any, were also relaxed in r²SCAN+rVV10, and count where it finds them clearly lower. A still lower one isn't ruled out. (+1/0) lies inside r²SCAN+rVV10's own valence band, and is in the gap only if it really stays put while that edge moves to HSE06's.", "These further numbers aren't settled. With a calculated band mass of 2.6 free-electron masses, a hydrogen-like model would bind the hole at a charge of −1 by roughly 2.5 eV, though it doesn't hold for so tight an orbit.", "The remaining notes are on the crystal's structure and ground state.", "Learned potentials relaxed some other structures of this formula and put them higher, and DFT didn't calculate them, so one may still be lower."]}, "run_times": {"this_property": ["Our DFT code, r²SCAN single point, 2 runs (5 atoms): 4 s (128 k-points) and 6 s (600 k-points) on 4 vCPUs (AMD EPYC).", "Our DFT code, r²SCAN single point with band energies, 3 runs (5 atoms): from 4 s (7×7×7 k-mesh, bands at 4 k-points) to 7 s (128 k-points, bands at 90 k-points) on 4 vCPUs (AMD EPYC), summing to 16 s.", "Our DFT code, HSE06 single point with band energies (5 atoms, 75 k-points, bands at 1 k-point): 8 s on 16 vCPUs (AMD EPYC).", "Our DFT code, r²SCAN DFPT Γ-point phonons, permittivity and Born charges with their ground state (5 atoms, 128 k-points, further k-points of its own for the field's response): 15 s on 4 vCPUs (AMD EPYC).", "pydefect, finite-size charge corrections, 42 runs: 2 to 4 s each on 4 vCPUs, summing to 92 s.", "Its runs, timed or not, include those on the perfect crystal, and any on an element, but not those behind its hull of competing phases."]}}